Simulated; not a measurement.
{"formula": "Ti3SiC2", "space_group": "P6_3/mmc", "property": "the elastic constants, and the bulk, shear and Young's moduli", "method": {"name": "small strains, starting from the crystal as relaxed in vdW-DF3-opt2", "program": "VASP 6.6.1", "run_in": "vdW-DF3-opt2", "as_run": ["VASP strained the relaxed crystal, in vdW-DF3-opt2."], "in_general": "The cell is strained slightly along each independent direction, its atoms are relaxed, and the elastic constants are read from the stresses, in the ground state's own method and magnetic order. The moduli are Hill's means for a dense polycrystal at 0 K. They say how a perfect crystal gives at first, and nothing of when it yields or breaks. Our DFT code, VASP or ABINIT gives the forces and stresses, and our own scripts fit the constants to them. Outside our DFT code they also relax the atoms, and they correct VASP's stress for its cutoff."}, "notes": ["VASP strained the relaxed crystal, in vdW-DF3-opt2."], "structure": {"cell": {"a": 3.059, "c": 17.624}, "sites": [["Ti", "2a", 0, 0, 0], ["Ti", "4f", "1/3", "2/3", 0.135], ["Si", "2b", 0, 0, 0.25], ["C", "4f", "1/3", "2/3", 0.5723]], "relaxed_in": "vdW-DF3-opt2", "starting_structure": "a measured one from the Crystallography Open Database"}, "values": {"bulk_modulus_in_GPa": 191, "shear_modulus_in_GPa": 144, "Young's_modulus_in_GPa": 346}, "notes_on_the_results": {"notes": ["Elastic constants in GPa (atoms relaxed under strains of about 2%, x along a and y in the plane of a and b): C₁₁ = 375, C₁₂ = 91.9, C₁₃ = 107, C₃₃ = 361, C₄₄ = 157.", "A polycrystal, by Hill's mean: bulk modulus 191 GPa, shear modulus 144 GPa, Young's modulus 346 GPa, Poisson's ratio 0.20."]}, "run_times": {"this_calculation": ["The learned potential PET-OMat, finite-difference Hessian to precondition DFT's relaxation, 4 runs (12 atoms): 10 to 11 s each on 4 vCPUs (Intel Xeon), summing to 43 s.", "VASP, vdW-DF3-opt2 relaxation in a fixed cell for the elastic constants, 4 runs (12 atoms, 1,444 k-points): from 7.3 min (2 steps) to 37 min (3 steps) on 16 vCPUs (Intel Xeon), summing to 83 min.", "Together these used 22 vCPU-hours."]}}